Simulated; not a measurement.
{"formula": "Rb2Sc2ZrTe6", "space_group": "C2/m", "property": "refractive index and optical absorption", "method": {"name": "r²SCAN+rVV10 by independent particles, moved to HSE06's gap, without excitons, local fields, phonons or spin–orbit coupling", "program": "dft", "known_error": "In our tests on 54 crystals with direct gaps over 1.2 eV, it missed the refractive index measured below the gap by 3% on average, while Abbe numbers were about a quarter too high, and absorption near the edge was often only half the measured."}, "notes": ["If p, d or f levels of Te form a band edge, spin–orbit coupling mixes them, which can brighten a weak or forbidden transition, though not one that parity forbids, and can shrink the spread between polarisations.", "The onsets share the error of HSE06's gap. In our tests on 150 semiconductors to which it gave 1 to 4 eV, HSE06 missed the measured gap by 0.3 eV on average, and was up to about 1 eV too narrow in ionic ones.", "The remaining notes are on the crystal's structure and ground state.", "Without spin–orbit coupling, a narrow gap in r²SCAN+rVV10 of a compound of Sb, Te, Hg or Tl can be too wide as well as too narrow.", "With spin–orbit coupling a gap in r²SCAN+rVV10 is usually too narrow, so it needn't be nearer the real one than the gap without."], "caution": "Some of these results are doubtful; see the notes after them.", "structure": {"cell": {"a": 7.237, "b": 12.542, "c": 8.975, "beta": 105.73}, "sites": [["Rb", "4g", 0, 0.1665, 0], ["Sc", "4h", 0, 0.3319, 0.5], ["Zr", "2c", 0, 0, 0.5], ["Te", "4i", 0.2705, 0, 0.3084], ["Te", "8j", 0.2326, 0.1642, 0.6929]], "relaxed_in": "r²SCAN+rVV10", "starting_structure": "a calculated one from the Alexandria database"}, "values": {"refractive_index_at_long_wavelengths": 2.85, "electronic_permittivity": 8.11, "refractive_index_at_589_nm": 3.39, "refractive_index_at_589_nm_by_polarisation": {"perpendicular to the ab plane": 2.97, "along b": 3.6, "along a": 3.65}, "birefringence_at_long_wavelengths": 0.484, "birefringence_at_589_nm": 0.673, "abbe_number": null, "onset_of_direct_absorption_at_1_per_μm_eV": 1.57, "onset_above_band_gap_eV": 0.54, "onset_of_direct_absorption_at_10_per_μm_eV": 1.66, "direct_absorption_at_589_nm_per_μm": 16, "efficiency_of_an_ideal_solar_cell_0.5_μm_thick_by_direct_absorption_percent": 17.8}, "ground_state": {"method": "r²SCAN+rVV10", "program": "dft", "energy_above_hull_meV_per_atom": 1, "magnetic_order": "none"}, "notes_on_the_results": {"notes": ["Every transition is moved up by 0.41 eV, which makes the least direct gap 1.52 eV, as in HSE06. The band gap in HSE06 is 1.02 eV, and without phonons nothing is absorbed between the two.", "The transition across r²SCAN+rVV10's least direct gap, at Γ, is weak: its Kane energy 2|p|²/m is 0.50 eV, as a mean over polarisations. That is summed over the 2 transitions within about 0.03 eV of the lowest. The first transition at that point whose mean Kane energy is 1 eV or more lies 0.07 eV higher.", "Some polarisation reaches 1 per μm at 1.56 eV, and at 2.18 eV all of them do, a spread of 0.63 eV. The first polarisation lies along b and the last perpendicular to the ab plane, 90° apart.", "Up to 9 eV, the mean ε₂, smoothed by 0.1 eV, has peaks of 10 at 2.5 eV, 9.0 at 4.3 eV and 6.6 at 7.3 eV.", "Light of 589 nm lies above the direct gap, so the index there is the real part of a complex one, which we haven't tested and which can change fast with the wavelength. The mean index doesn't rise from 656 nm to 486, where it is 3.32 and 2.81, so it has no Abbe number.", "Sunlight (AM1.5G) offers 47.1 mA/cm² above the band gap of 1.02 eV, of which a film 500 nm thick on a mirror, with no reflection at its front, absorbs 27.1 by direct transitions. With only the radiative loss of a perfect absorber with that gap, a film's efficiency would be 17.8%. With so indirect a gap a real film also absorbs with a phonon's help, as silicon does, and could be far more efficient.", "Spin–orbit coupling, which is left out, narrows the least direct gap by 0.35 eV, and may move the onsets by as much. A solar cell's efficiency could be far from this one."]}, "run_times": {"this_property": ["HSE06 single point with band energies (11 atoms, 45 k-points, bands at 7 k-points): 24 s on 16 vCPUs (AMD EPYC).", "r²SCAN+rVV10 single point with independent-particle optics (11 atoms, 80 k-points, 156 bands, k·p interpolation between the k-points): 2.8 min on 4 vCPUs (Intel Xeon).", "r²SCAN+rVV10 single point with independent-particle optics (11 atoms, 80 k-points, 1 k-point for the optics, 34 empty bands): 76 s on 4 vCPUs (Intel Xeon).", "Together these used 23 vCPU-minutes."]}}